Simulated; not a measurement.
{"formula": "Sc11Nb3O24", "space_group": "P1", "property": "Raman spectrum", "method": {"name": "harmonic modes at Γ, from force constants, Born charges and Raman tensors by perturbation theory in r²SCAN, with Placzek's formula for a powder's areas at 532 nm and 300 K, off resonance", "program": "The DFT code, with our own scripts for the modes, their symmetries and their areas", "known_error": "In our tests on 40 insulators, half of 110 measured Raman lines were met within 1.4%, and nine in ten within 7%; the line of largest area was the one that is measured strongest in 8 of 10 crystals (whose spectra we took from memory), and no efficiency was set against a measured one."}, "notes": ["Strongest means of largest area. Widths aren't calculated, and a narrow line may stand taller.", "Only a few kinds of bond are examined in naming a mode's motion, so it may also stretch others.", "Polar modes are given at their transverse frequencies, with only the Raman area that is scattered within about 15 cm⁻¹ of those. Their longitudinal and oblique waves scatter at other frequencies, and are left out of the lines, the total and the shares.", "Stability away from Γ wasn't calculated.", "The remaining notes are on the crystal's structure and ground state.", "In a wide-gap oxide of Ti, V, Nb, Ta, Mo or W, the gap in r²SCAN is typically 0 to 15% below the measured edge of absorption, by our tests."], "caution": "Some of these results are doubtful; see the notes after them.", "structure": {"cell": {"a": 7.866, "b": 7.887, "c": 7.921, "alpha": 71.33, "beta": 72.25, "gamma": 72.31}, "sites": [["Sc", "1a", 0, 0, 0], ["Sc", "1a", 0.02, 0.7955, 0.6767], ["Sc", "1a", 0.1776, 0.3567, 0.8835], ["Sc", "1a", 0.2123, 0.1602, 0.5556], ["Sc", "1a", 0.3159, 0.971, 0.2177], ["Sc", "1a", 0.4994, 0.4954, 0.4864], ["Sc", "1a", 0.5347, 0.2833, 0.176], ["Sc", "1a", 0.6789, 0.8613, 0.3817], ["Sc", "1a", 0.7099, 0.6495, 0.0634], ["Sc", "1a", 0.8231, 0.4649, 0.7112], ["Sc", "1a", 0.8914, 0.1789, 0.3511], ["Nb", "1a", 0.0995, 0.5815, 0.2858], ["Nb", "1a", 0.3928, 0.6759, 0.8419], ["Nb", "1a", 0.6062, 0.0791, 0.7762], ["O", "1a", 0.0194, 0.2416, 0.7842], ["O", "1a", 0.0208, 0.3498, 0.4033], ["O", "1a", 0.0982, 0.1642, 0.1095], ["O", "1a", 0.1123, 0.9897, 0.4583], ["O", "1a", 0.1904, 0.8041, 0.1544], ["O", "1a", 0.2032, 0.8935, 0.7818], ["O", "1a", 0.2502, 0.5063, 0.0333], ["O", "1a", 0.2794, 0.5882, 0.6887], ["O", "1a", 0.3298, 0.4332, 0.3643], ["O", "1a", 0.3787, 0.2137, 0.6912], ["O", "1a", 0.4371, 0.0641, 0.3713], ["O", "1a", 0.4749, 0.1511, 0.0073], ["O", "1a", 0.52, 0.7443, 0.285], ["O", "1a", 0.5157, 0.8382, 0.8952], ["O", "1a", 0.588, 0.6626, 0.6169], ["O", "1a", 0.6056, 0.4887, 0.9466], ["O", "1a", 0.6918, 0.3027, 0.6441], ["O", "1a", 0.6911, 0.4024, 0.2686], ["O", "1a", 0.742, 0.9841, 0.5552], ["O", "1a", 0.7774, 0.0793, 0.1919], ["O", "1a", 0.8303, 0.9384, 0.8685], ["O", "1a", 0.8809, 0.7072, 0.1903], ["O", "1a", 0.9333, 0.5636, 0.8676], ["O", "1a", 0.9698, 0.6586, 0.5079]], "relaxed_in": "r²SCAN", "starting_structure": "a calculated one from the Materials Project"}, "values": {"lines_allowed_by_symmetry": 111, "strongest_line_cm-1": 753, "strongest_line_percent_of_area": 5, "strongest_line_efficiency_1e-9_per_cm_per_sr": 53, "total_efficiency_1e-9_per_cm_per_sr": 1100, "lines": [{"frequency_cm-1": 66, "symmetry": "A", "area_percent_of_strongest": 23, "kinetic_energy_and_motion": "Sc 41%, O 36%, Nb 23%"}, {"frequency_cm-1": 74, "symmetry": "A", "area_percent_of_strongest": 3, "kinetic_energy_and_motion": "Sc 52%, O 34%"}, {"frequency_cm-1": 81, "symmetry": "A", "area_percent_of_strongest": 24, "kinetic_energy_and_motion": "Sc 56%, O 30%"}, {"frequency_cm-1": 120, "symmetry": "A", "area_percent_of_strongest": 54, "kinetic_energy_and_motion": "O 44%, Nb 29%, Sc 28%"}, {"frequency_cm-1": 132, "symmetry": "A", "area_percent_of_strongest": 5, "kinetic_energy_and_motion": "Sc 37%, Nb 36%, O 28%"}, {"frequency_cm-1": 138, "symmetry": "A", "area_percent_of_strongest": 24, "kinetic_energy_and_motion": "O 40%, Sc 39%, Nb 21%"}, {"frequency_cm-1": 142, "symmetry": "A", "area_percent_of_strongest": 35, "kinetic_energy_and_motion": "Sc 45%, O 33%, Nb 22%"}, {"frequency_cm-1": 146, "symmetry": "A", "area_percent_of_strongest": 21, "kinetic_energy_and_motion": "Sc 45%, O 44%"}, {"frequency_cm-1": 152, "symmetry": "A", "area_percent_of_strongest": 12, "kinetic_energy_and_motion": "Sc 67%, O 24%"}, {"frequency_cm-1": 157, "symmetry": "A", "area_percent_of_strongest": 18, "kinetic_energy_and_motion": "Sc 68%, O 28%"}, {"frequency_cm-1": 162, "symmetry": "A", "area_percent_of_strongest": 32, "kinetic_energy_and_motion": "Nb 35%, O 34%, Sc 31%"}, {"frequency_cm-1": 166, "symmetry": "A", "area_percent_of_strongest": 10, "kinetic_energy_and_motion": "Nb 40%, Sc 40%, O 20%"}, {"frequency_cm-1": 172, "symmetry": "A", "area_percent_of_strongest": 2, "kinetic_energy_and_motion": "O 38%, Sc 37%, Nb 25%"}, {"frequency_cm-1": 178, "symmetry": "A", "area_percent_of_strongest": 4, "kinetic_energy_and_motion": "Sc 51%, O 35%"}, {"frequency_cm-1": 187, "symmetry": "A", "area_percent_of_strongest": 20, "kinetic_energy_and_motion": "Nb 36%, O 33%, Sc 31%"}, {"frequency_cm-1": 187, "symmetry": "A", "area_percent_of_strongest": 16, "kinetic_energy_and_motion": "Sc 41%, O 34%, Nb 25%"}, {"frequency_cm-1": 192, "symmetry": "A", "area_percent_of_strongest": 6, "kinetic_energy_and_motion": "Sc 59%, O 34%"}, {"frequency_cm-1": 195, "symmetry": "A", "area_percent_of_strongest": 7, "kinetic_energy_and_motion": "Sc 59%, O 27%"}, {"frequency_cm-1": 199, "symmetry": "A", "area_percent_of_strongest": 5, "kinetic_energy_and_motion": "Sc 51%, O 26%, Nb 23%"}, {"frequency_cm-1": 203, "symmetry": "A", "area_percent_of_strongest": 7, "kinetic_energy_and_motion": "Sc 41%, Nb 35%, O 25%"}, {"frequency_cm-1": 205, "symmetry": "A", "area_percent_of_strongest": 5, "kinetic_energy_and_motion": "Sc 56%, O 28%, Nb 17%"}, {"frequency_cm-1": 213, "symmetry": "A", "area_percent_of_strongest": 12, "kinetic_energy_and_motion": "Sc 80%, O 18%"}, {"frequency_cm-1": 216, "symmetry": "A", "area_percent_of_strongest": 7, "kinetic_energy_and_motion": "Sc 66%, O 27%"}, {"frequency_cm-1": 219, "symmetry": "A", "area_percent_of_strongest": 3, "kinetic_energy_and_motion": "Sc 60%, O 29%"}, {"frequency_cm-1": 231, "symmetry": "A", "area_percent_of_strongest": 23, "kinetic_energy_and_motion": "Sc 58%, O 33%"}, {"frequency_cm-1": 234, "symmetry": "A", "area_percent_of_strongest": 21, "kinetic_energy_and_motion": "O 51%, Sc 42%"}, {"frequency_cm-1": 236, "symmetry": "A", "area_percent_of_strongest": 18, "kinetic_energy_and_motion": "Sc 52%, O 40%"}, {"frequency_cm-1": 241, "symmetry": "A", "area_percent_of_strongest": 44, "kinetic_energy_and_motion": "Sc 56%, O 41%"}, {"frequency_cm-1": 245, "symmetry": "A", "area_percent_of_strongest": 13, "kinetic_energy_and_motion": "Sc 49%, O 40%"}, {"frequency_cm-1": 248, "symmetry": "A", "area_percent_of_strongest": 21, "kinetic_energy_and_motion": "Sc 60%, O 35%"}, {"frequency_cm-1": 254, "symmetry": "A", "area_percent_of_strongest": 12, "kinetic_energy_and_motion": "Sc 57%, O 38%"}, {"frequency_cm-1": 259, "symmetry": "A", "area_percent_of_strongest": 6, "kinetic_energy_and_motion": "Sc 54%, O 36%"}, {"frequency_cm-1": 261, "symmetry": "A", "area_percent_of_strongest": 5, "kinetic_energy_and_motion": "Sc 63%, O 34%"}, {"frequency_cm-1": 264, "symmetry": "A", "area_percent_of_strongest": 10, "kinetic_energy_and_motion": "Sc 54%, O 40%"}, {"frequency_cm-1": 267, "symmetry": "A", "area_percent_of_strongest": 7, "kinetic_energy_and_motion": "O 43%, Sc 43%"}, {"frequency_cm-1": 274, "symmetry": "A", "area_percent_of_strongest": 12, "kinetic_energy_and_motion": "O 58%, Sc 35%"}, {"frequency_cm-1": 283, "symmetry": "A", "area_percent_of_strongest": 38, "kinetic_energy_and_motion": "O 55%, Sc 41%"}, {"frequency_cm-1": 289, "symmetry": "A", "area_percent_of_strongest": 45, "kinetic_energy_and_motion": "O 55%, Sc 44%"}, {"frequency_cm-1": 292, "symmetry": "A", "area_percent_of_strongest": 18, "kinetic_energy_and_motion": "O 60%, Sc 34%; stretches Sc–O"}, {"frequency_cm-1": 293, "symmetry": "A", "area_percent_of_strongest": 13, "kinetic_energy_and_motion": "O 58%, Sc 37%"}, {"frequency_cm-1": 305, "symmetry": "A", "area_percent_of_strongest": 10, "kinetic_energy_and_motion": "O 57%, Sc 34%"}, {"frequency_cm-1": 308, "symmetry": "A", "area_percent_of_strongest": 14, "kinetic_energy_and_motion": "O 61%, Sc 34%; stretches Sc–O"}, {"frequency_cm-1": 310, "symmetry": "A", "area_percent_of_strongest": 18, "kinetic_energy_and_motion": "O 56%, Sc 37%; stretches Sc–O"}, {"frequency_cm-1": 320, "symmetry": "A", "area_percent_of_strongest": 10, "kinetic_energy_and_motion": "O 60%, Sc 34%; stretches Sc–O"}, {"frequency_cm-1": 323, "symmetry": "A", "area_percent_of_strongest": 10, "kinetic_energy_and_motion": "O 50%, Sc 42%; stretches Sc–O"}, {"frequency_cm-1": 330, "symmetry": "A", "area_percent_of_strongest": 21, "kinetic_energy_and_motion": "O 73%, Sc 23%; stretches Sc–O"}, {"frequency_cm-1": 332, "symmetry": "A", "area_percent_of_strongest": 17, "kinetic_energy_and_motion": "O 58%, Sc 39%; stretches Sc–O"}, {"frequency_cm-1": 335, "symmetry": "A", "area_percent_of_strongest": 20, "kinetic_energy_and_motion": "O 60%, Sc 28%; stretches Sc–O"}, {"frequency_cm-1": 339, "symmetry": "A", "area_percent_of_strongest": 18, "kinetic_energy_and_motion": "O 73%, Sc 20%; stretches Sc–O"}, {"frequency_cm-1": 346, "symmetry": "A", "area_percent_of_strongest": 11, "kinetic_energy_and_motion": "O 69%, Sc 24%; stretches Sc–O"}, {"frequency_cm-1": 350, "symmetry": "A", "area_percent_of_strongest": 10, "kinetic_energy_and_motion": "O 67%, Sc 23%"}, {"frequency_cm-1": 351, "symmetry": "A", "area_percent_of_strongest": 14, "kinetic_energy_and_motion": "O 79%, Sc 19%; stretches Sc–O"}, {"frequency_cm-1": 355, "symmetry": "A", "area_percent_of_strongest": 16, "kinetic_energy_and_motion": "O 74%, Sc 22%; stretches Sc–O"}, {"frequency_cm-1": 357, "symmetry": "A", "area_percent_of_strongest": 7, "kinetic_energy_and_motion": "O 60%, Sc 36%; stretches Sc–O"}, {"frequency_cm-1": 363, "symmetry": "A", "area_percent_of_strongest": 19, "kinetic_energy_and_motion": "O 49%, Sc 48%"}, {"frequency_cm-1": 369, "symmetry": "A", "area_percent_of_strongest": 24, "kinetic_energy_and_motion": "O 61%, Sc 30%"}, {"frequency_cm-1": 371, "symmetry": "A", "area_percent_of_strongest": 31, "kinetic_energy_and_motion": "O 56%, Sc 42%"}, {"frequency_cm-1": 376, "symmetry": "A", "area_percent_of_strongest": 57, "kinetic_energy_and_motion": "O 73%, Sc 26%; stretches Sc–O"}, {"frequency_cm-1": 379, "symmetry": "A", "area_percent_of_strongest": 29, "kinetic_energy_and_motion": "O 65%, Sc 32%; stretches Sc–O"}, {"frequency_cm-1": 381, "symmetry": "A", "area_percent_of_strongest": 8, "kinetic_energy_and_motion": "O 59%, Sc 38%"}, {"frequency_cm-1": 383, "symmetry": "A", "area_percent_of_strongest": 10, "kinetic_energy_and_motion": "O 55%, Sc 35%; stretches Sc–O"}, {"frequency_cm-1": 387, "symmetry": "A", "area_percent_of_strongest": 30, "kinetic_energy_and_motion": "O 64%, Sc 30%; stretches Sc–O"}, {"frequency_cm-1": 388, "symmetry": "A", "area_percent_of_strongest": 31, "kinetic_energy_and_motion": "O 61%, Sc 37%; stretches Sc–O"}, {"frequency_cm-1": 395, "symmetry": "A", "area_percent_of_strongest": 19, "kinetic_energy_and_motion": "O 50%, Sc 41%"}, {"frequency_cm-1": 399, "symmetry": "A", "area_percent_of_strongest": 22, "kinetic_energy_and_motion": "O 67%, Sc 27%"}, {"frequency_cm-1": 403, "symmetry": "A", "area_percent_of_strongest": 19, "kinetic_energy_and_motion": "O 60%, Sc 30%"}, {"frequency_cm-1": 404, "symmetry": "A", "area_percent_of_strongest": 28, "kinetic_energy_and_motion": "O 76%, Sc 19%"}, {"frequency_cm-1": 409, "symmetry": "A", "area_percent_of_strongest": 21, "kinetic_energy_and_motion": "O 87%; stretches Sc–O"}, {"frequency_cm-1": 413, "symmetry": "A", "area_percent_of_strongest": 40, "kinetic_energy_and_motion": "O 77%, Sc 19%; stretches Sc–O"}, {"frequency_cm-1": 419, "symmetry": "A", "area_percent_of_strongest": 52, "kinetic_energy_and_motion": "O 77%, Sc 21%; stretches Sc–O"}, {"frequency_cm-1": 423, "symmetry": "A", "area_percent_of_strongest": 28, "kinetic_energy_and_motion": "O 75%, Sc 23%; stretches Sc–O"}, {"frequency_cm-1": 427, "symmetry": "A", "area_percent_of_strongest": 47, "kinetic_energy_and_motion": "O 79%, Sc 18%; stretches Sc–O"}, {"frequency_cm-1": 434, "symmetry": "A", "area_percent_of_strongest": 41, "kinetic_energy_and_motion": "O 76%, Sc 20%"}, {"frequency_cm-1": 437, "symmetry": "A", "area_percent_of_strongest": 16, "kinetic_energy_and_motion": "O 82%, Sc 17%; stretches Sc–O"}, {"frequency_cm-1": 444, "symmetry": "A", "area_percent_of_strongest": 24, "kinetic_energy_and_motion": "O 89%; stretches Sc–O"}, {"frequency_cm-1": 445, "symmetry": "A", "area_percent_of_strongest": 12, "kinetic_energy_and_motion": "O 85%; stretches Sc–O"}, {"frequency_cm-1": 450, "symmetry": "A", "area_percent_of_strongest": 14, "kinetic_energy_and_motion": "O 85%; stretches Sc–O"}, {"frequency_cm-1": 454, "symmetry": "A", "area_percent_of_strongest": 30, "kinetic_energy_and_motion": "O 81%, Sc 16%; stretches Sc–O"}, {"frequency_cm-1": 458, "symmetry": "A", "area_percent_of_strongest": 44, "kinetic_energy_and_motion": "O 87%; stretches Sc–O"}, {"frequency_cm-1": 459, "symmetry": "A", "area_percent_of_strongest": 14, "kinetic_energy_and_motion": "O 82%, Sc 16%; stretches Sc–O"}, {"frequency_cm-1": 470, "symmetry": "A", "area_percent_of_strongest": 9, "kinetic_energy_and_motion": "O 91%"}, {"frequency_cm-1": 471, "symmetry": "A", "area_percent_of_strongest": 33, "kinetic_energy_and_motion": "O 88%; stretches Sc–O"}, {"frequency_cm-1": 473, "symmetry": "A", "area_percent_of_strongest": 35, "kinetic_energy_and_motion": "O 79%, Sc 17%; stretches Sc–O"}, {"frequency_cm-1": 487, "symmetry": "A", "area_percent_of_strongest": 25, "kinetic_energy_and_motion": "O 92%; stretches Sc–O"}, {"frequency_cm-1": 498, "symmetry": "A", "area_percent_of_strongest": 19, "kinetic_energy_and_motion": "O 93%; stretches Sc–O"}, {"frequency_cm-1": 511, "symmetry": "A", "area_percent_of_strongest": 34, "kinetic_energy_and_motion": "O 91%"}, {"frequency_cm-1": 524, "symmetry": "A", "area_percent_of_strongest": 12, "kinetic_energy_and_motion": "O 97%; stretches Sc–O"}, {"frequency_cm-1": 532, "symmetry": "A", "area_percent_of_strongest": 5, "kinetic_energy_and_motion": "O 94%; stretches Sc–O"}, {"frequency_cm-1": 544, "symmetry": "A", "area_percent_of_strongest": 7, "kinetic_energy_and_motion": "O 95%; stretches Sc–O"}, {"frequency_cm-1": 552, "symmetry": "A", "area_percent_of_strongest": 6, "kinetic_energy_and_motion": "O 97%"}, {"frequency_cm-1": 555, "symmetry": "A", "area_percent_of_strongest": 7, "kinetic_energy_and_motion": "O 98%; stretches Sc–O"}, {"frequency_cm-1": 557, "symmetry": "A", "area_percent_of_strongest": 3, "kinetic_energy_and_motion": "O 96%; stretches Sc–O"}, {"frequency_cm-1": 566, "symmetry": "A", "area_percent_of_strongest": 10, "kinetic_energy_and_motion": "O 98%; stretches Sc–O and Nb–O"}, {"frequency_cm-1": 567, "symmetry": "A", "area_percent_of_strongest": 6, "kinetic_energy_and_motion": "O 95%; stretches Sc–O"}, {"frequency_cm-1": 577, "symmetry": "A", "area_percent_of_strongest": 10, "kinetic_energy_and_motion": "O 94%"}, {"frequency_cm-1": 581, "symmetry": "A", "area_percent_of_strongest": 4, "kinetic_energy_and_motion": "O 90%"}, {"frequency_cm-1": 586, "symmetry": "A", "area_percent_of_strongest": 4, "kinetic_energy_and_motion": "O 94%; stretches Sc–O"}, {"frequency_cm-1": 591, "symmetry": "A", "area_percent_of_strongest": 7, "kinetic_energy_and_motion": "O 96%; stretches Sc–O"}, {"frequency_cm-1": 604, "symmetry": "A", "area_percent_of_strongest": 8, "kinetic_energy_and_motion": "O 96%; stretches Sc–O"}, {"frequency_cm-1": 621, "symmetry": "A", "area_percent_of_strongest": 5, "kinetic_energy_and_motion": "O 94%; stretches Sc–O"}, {"frequency_cm-1": 624, "symmetry": "A", "area_percent_of_strongest": 3, "kinetic_energy_and_motion": "O 94%; stretches Sc–O"}, {"frequency_cm-1": 642, "symmetry": "A", "area_percent_of_strongest": 6, "kinetic_energy_and_motion": "O 84%; stretches Sc–O"}, {"frequency_cm-1": 646, "symmetry": "A", "area_percent_of_strongest": 8, "kinetic_energy_and_motion": "O 93%; stretches Sc–O"}, {"frequency_cm-1": 674, "symmetry": "A", "area_percent_of_strongest": 9, "kinetic_energy_and_motion": "O 91%; stretches Sc–O"}, {"frequency_cm-1": 689, "symmetry": "A", "area_percent_of_strongest": 3, "kinetic_energy_and_motion": "O 90%; stretches Sc–O"}, {"frequency_cm-1": 698, "symmetry": "A", "area_percent_of_strongest": 2, "kinetic_energy_and_motion": "O 89%; stretches Sc–O and Nb–O"}, {"frequency_cm-1": 713, "symmetry": "A", "area_percent_of_strongest": 1, "kinetic_energy_and_motion": "O 89%; stretches Sc–O"}, {"frequency_cm-1": 720, "symmetry": "A", "area_percent_of_strongest": 9, "kinetic_energy_and_motion": "O 89%; stretches Sc–O"}, {"frequency_cm-1": 753, "symmetry": "A", "area_percent_of_strongest": 100, "kinetic_energy_and_motion": "O 94%; stretches Nb–O and Sc–O"}, {"frequency_cm-1": 788, "symmetry": "A", "area_percent_of_strongest": 76, "kinetic_energy_and_motion": "O 98%; stretches Nb–O"}, {"frequency_cm-1": 807, "symmetry": "A", "area_percent_of_strongest": 93, "kinetic_energy_and_motion": "O 97%; stretches Nb–O and Sc–O"}], "optical_modes_by_where_symmetry_allows_them": {"Raman and infrared": "111A"}, "mean_electronic_permittivity": 4.84}, "ground_state": {"method": "r²SCAN", "program": "dft", "energy_above_hull_meV_per_atom": 8, "magnetic_order": "none"}, "notes_on_the_results": {"notes": ["The line at 807 cm⁻¹ is 93% as strong as the strongest, so a small error could make them change places.", "In the vibration at 753 cm⁻¹, with the largest move of an atom taken as 0.1 Å, the first-order changes of length include −0.05 to +0.11 Å for Nb–O (1.93 to 2.15 Å long, and changing most at 1.94) and −0.06 to +0.04 Å for Sc–O (2.01 to 2.29 Å long, and changing most at 2.29).", "For the three strongest lines, the sites with at least 15% of the kinetic energy are: O6 (33%) in the A line at 753 cm⁻¹; O22 (20%), O2 (20%), O24 (20%) and O5 (18%) in the A line at 807 cm⁻¹; O17 (22%), O10 (18%) and O14 (15%) in the A line at 788 cm⁻¹. An element's sites are numbered in the structure's order."]}, "run_times": {"this_property": ["r²SCAN DFPT Γ-point phonons, permittivity and Born charges with their ground state (38 atoms, 3×3×3 k-mesh, further k-points of its own for the field's response): 4.9 min on 16 vCPUs (AMD EPYC).", "r²SCAN DFPT Raman tensors and χ⁽²⁾ with their ground state (38 atoms, 2×2×2 k-mesh, 3×3×3 k-mesh for the density and further k-points of its own for the field's response): 9.4 min on 16 vCPUs (Intel Xeon).", "Together these used 3.8 vCPU-hours."]}}